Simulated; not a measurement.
{"formula": "Mg3Ir2PdIn3", "space_group": "P-62m", "property": "Bader charges", "method": {"name": "r²SCAN, with Bader's analysis of the density", "program": "our DFT code", "known_error": "In our tests on over 100 crystals, our DFT code's and VASP's mean charges of an element differed by 0.01 e in the median, and by about 0.3 e at most, in perchlorates, where our DFT code's match a calculation with all the electrons."}, "notes": ["A Bader charge is not an oxidation state: in a salt it's usually smaller, and in an alloy it also counts how the atoms share the space.", "Our own script averages the atoms' charges, and gives any maximum of the density on a bond between two like atoms of a non-metal or metalloid to those atoms.", "Electrons between the atoms, as in an electride, count as an atom's unless the density has a maximum there.", "The values leave out spin–orbit coupling."], "structure": {"cell": {"a": 7.685, "c": 3.162}, "sites": [["Mg", "3f", 0.3858, 0, 0], ["Ir", "2d", "1/3", "2/3", 0.5], ["Pd", "1a", 0, 0, 0], ["In", "3g", 0.7087, 0, 0.5]], "relaxed_in": "r²SCAN", "starting_structure": "a calculated one from the Alexandria database"}, "values": {"mean_charges_e": {"Mg": 1.6, "Ir": -1.98, "Pd": -1.13, "In": 0.1}, "mean_basin_volumes_Å3": {"Mg": 5.9, "Ir": 29.7, "Pd": 22.4, "In": 20.8}}, "ground_state": {"method": "r²SCAN", "program": "our DFT code", "energy_above_hull_meV_per_atom": 79, "magnetic_order": "none"}, "run_times": {"this_property": ["Our DFT code, r²SCAN single point with Bader charges (9 atoms, 784 k-points): 32 s on 4 vCPUs (AMD EPYC)."]}}